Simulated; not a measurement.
{"material": "amorphous SiO₂/largely crystalline HfO₂ with an oxide layer of 75% Sn and 25% Nd", "family": "dipole layers between amorphous silica and largely crystalline hafnia", "design": {"dopant": "Sn", "codopant": "Nd", "share": 25}, "added_cations_1e14_per_cm2": {"Nd": 1.81, "Sn": 5.44}, "method": "Learned potentials made this structure. NEP89 quenched the two films, and PET-MAD relaxed them, and then, with every mass set to 25 u, melted the middle of the stack at 5000 K, held it at 3200 K for 4.5 ps, cooled it to 1400 K in 9 ps and then to 100 K, and relaxed it. r²SCAN in our DFT code at 500 eV (PAW, Γ point, dipole correction) then relaxed it for up to 12 steps, towards 0.12 eV/Å. Atoms tagged 0 stayed where the potentials put them, and those tagged 2 moved as one body. The undoped stacks' and crystalline oxides' values were calculated beforehand in our DFT code, with the same PAW files. A threshold shift is the vacuum step of a blank, which is the same stack with a layer of HfO₂, less this stack's. The learned potential is poor for open 4f shells, so it melted La in place of Nd, and only the DFT relaxation tells the two apart. There Nd is trivalent, with its 4f electrons held in the core, so their levels are left out of the gap.", "check_against_measurements": "This method missed its check: for six elements, differences between mean shifts were 0.32 V off, where 0.25 was allowed and predicting no change gives 0.44. That supports a large change's direction, and not its size. The other quantities are unchecked. No measured shift was compared for Nd. No measured shift was compared for Sn.", "limits": "There is no silicon channel, gate metal or fixed charge, and the layer was put at the interface by hand. The potentials have no explicit long-range electrostatics. PET-MAD's energies favour large dipoles more than r²SCAN's do, so it probably exaggerates differences between layers. The slab's free faces can set its gap. The melt's height is fixed by an assumed volume for each oxide, which the added thickness mostly repeats.", "note": "This is one small glass. Its step scatters from glass to glass by 0.6 to 1.2 V, depending on the layer, so only the mean of many is a prediction. A state's shares are as our DFT code divides it among the atoms, and another division would give other shares.", "caution": "Some of these results are doubtful; see the notes after them.", "zero_of_the_shifts": "The blank only adds HfO₂ to HfO₂, which should shift nothing, yet its vacuum step lies 0.26 ± 0.05 V from that of the stack with no layer, for an unknown cause. So the zero of these shifts is unsure by about that much, and those from the blank were mostly more negative than the measured ones. This layer's mean shift is negative from the blank and positive from the stack with no layer, so the calculation doesn't show which way it moves a threshold.", "threshold_shift_of_all_cells_V": {"mean": -0.174, "standard_error": 0.07, "cells": 122, "mean_from_the_stack_with_no_layer": 0.072}, "r2SCAN": {"vacuum_step_hafnia_less_silica_eV": -1.042, "slab_gap_eV": 1.604, "highest_filled_state_shares": {"O": 0.96, "Si": 0.0, "Hf": 0.04, "Sn": 0.0, "Nd": 0.0}, "lowest_empty_state_shares": {"O": 0.53, "Si": 0.02, "Hf": 0.01, "Sn": 0.43, "Nd": 0.01}, "threshold_shift_V": 0.495, "largest_force_left_eV_per_angstrom": 0.103, "dopants": {"Nd": {"effective_coordination_number": 5.06, "oxygen_bond_angstrom": 2.39, "share_of_its_oxygens_on_Si": 0.33, "share_of_its_oxygens_on_Hf": 0.67}, "Sn": {"effective_coordination_number": 4.84, "oxygen_bond_angstrom": 2.016, "share_of_its_oxygens_on_Si": 0.57, "share_of_its_oxygens_on_Hf": 0.39}}, "Si_O_Si_bridges": 39, "oxygens_on_one_Si": 18, "O_O_bonds": 0}, "structure_from_the_learned_potentials": {"cell_angstrom": [10.5, 10.5, 29.0], "elements": "O O Si Si O O O O O Si O O O Si Si Si O O Si O Si O O Si O Si O Si O O O O O O O Si Si O Si O Si Si Si O O O Si Si O Si O O O O Si O O Si O O O O O O Si O O O O O Si O Hf O O O O Hf Hf Hf O O O O O Hf O Hf O Hf O O O O Hf Hf O O Hf O O O Hf Hf Hf O O O O Hf O O Hf O O Hf Hf O O O O O O O O Hf O Hf O O O O Hf O O O Hf Hf O Hf O O Hf O Sn Sn Sn Nd Nd O Sn O O O O O O O Sn O Sn O O O O O O", "tags": "01011100010100111110101100111011011000000010000101000001101110110101001122121222111121212111222212121112122211222112112212211112111212212221121211111111111111111111111", "positions_angstrom": [[4.548, 9.423, 6.05], [9.85, 3.595, 9.087], [1.286, 8.733, 8.659], [0.619, 2.658, 9.44], [7.405, 2.79, 11.417], [3.054, 1.388, 10.465], [8.358, 1.677, 8.22], [8.595, 7.397, 7.513], [8.01, 4.345, 7.325], [4.66, 5.539, 9.847], [7.079, 8.586, 5.56], [0.446, 1.622, 10.651], [4.397, 6.359, 8.436], [4.321, 5.8, 6.94], [4.535, 1.856, 16.798], [6.728, 1.32, 11.172], [9.035, 8.891, 9.676], [7.804, 5.495, 12.243], [10.017, 2.714, 15.044], [0.946, 1.65, 8.202], [9.369, 7.475, 8.943], [2.76, 8.645, 7.971], [6.182, 1.265, 9.612], [8.469, 0.022, 15.123], [8.089, 6.135, 5.334], [7.242, 4.876, 5.98], [7.295, 7.956, 11.335], [3.372, 2.702, 9.527], [7.257, 10.273, 14.136], [6.336, 0.711, 5.078], [1.794, 10.056, 15.051], [3.784, 6.197, 11.023], [6.229, 2.314, 7.117], [5.623, 1.253, 12.347], [3.97, 6.553, 13.752], [0.662, 1.818, 6.591], [0.393, 9.435, 5.984], [3.767, 2.085, 8.052], [6.037, 2.273, 5.52], [2.039, 2.406, 6.015], [8.977, 3.139, 7.789], [6.831, 1.205, 8.118], [1.674, 0.54, 10.874], [0.237, 0.528, 5.685], [6.647, 10.227, 7.497], [4.456, 2.57, 5.379], [3.451, 2.866, 6.634], [8.434, 9.138, 11.186], [1.895, 8.942, 5.542], [3.56, 5.534, 12.529], [9.952, 2.892, 6.506], [6.951, 3.549, 5.008], [3.434, 4.455, 6.916], [9.718, 8.455, 5.391], [8.378, 7.651, 5.926], [4.458, 3.902, 9.777], [1.964, 3.552, 9.554], [3.227, 8.516, 6.397], [8.123, 0.344, 16.631], [7.206, 7.149, 16.389], [9.578, 8.875, 12.289], [3.613, 6.975, 6.07], [0.575, 6.703, 16.983], [6.238, 5.751, 10.162], [6.135, 9.835, 5.999], [8.824, 6.321, 9.962], [0.512, 7.299, 8.835], [9.493, 9.189, 15.124], [0.296, 9.447, 7.597], [5.799, 5.492, 6.374], [7.494, 6.389, 10.93], [1.483, 9.68, 9.962], [1.52, 0.099, 22.462], [5.355, 8.854, 21.983], [9.318, 10.337, 19.997], [0.151, 0.103, 23.935], [1.08, 7.391, 19.916], [9.357, 1.849, 23.563], [1.519, 7.099, 22.461], [9.357, 8.848, 23.565], [6.749, 4.25, 17.914], [5.066, 5.803, 16.596], [9.052, 8.656, 18.144], [0.94, 2.344, 15.794], [5.4, 7.102, 23.941], [9.27, 7.45, 16.468], [8.212, 0.099, 23.991], [4.746, 4.814, 18.469], [2.632, 1.849, 22.179], [7.783, 5.241, 19.515], [9.401, 3.857, 19.659], [5.707, 1.382, 17.828], [0.152, 7.102, 23.936], [8.211, 3.6, 23.99], [4.104, 8.848, 23.566], [6.768, 7.1, 22.467], [2.794, 5.484, 18.136], [0.104, 5.355, 21.978], [9.812, 8.352, 20.027], [7.88, 1.85, 22.179], [4.297, 3.452, 16.83], [6.601, 0.004, 20.359], [7.578, 4.938, 16.2], [1.519, 3.6, 22.462], [4.969, 9.228, 19.911], [8.211, 7.098, 23.992], [5.4, 0.101, 23.94], [7.88, 5.35, 22.178], [0.653, 1.773, 18.348], [2.542, 1.741, 19.59], [7.882, 8.849, 22.179], [5.4, 3.601, 23.941], [4.104, 5.349, 23.567], [3.971, 9.484, 13.028], [6.729, 3.674, 20.44], [4.104, 1.848, 23.568], [5.338, 7.8, 16.926], [8.866, 5.754, 17.827], [0.105, 8.854, 21.979], [5.354, 5.354, 21.984], [3.931, 8.114, 18.637], [0.151, 3.601, 23.934], [2.959, 3.6, 23.99], [8.009, 1.745, 19.14], [1.313, 7.786, 13.708], [5.933, 1.952, 19.766], [1.424, 3.258, 20.296], [6.769, 0.098, 22.468], [4.135, 0.452, 19.98], [4.686, 1.373, 15.28], [9.117, 6.042, 15.053], [2.96, 0.099, 23.99], [2.026, 7.602, 18.06], [0.104, 1.854, 21.977], [2.633, 8.85, 22.175], [1.41, 0.362, 20.443], [9.356, 5.349, 23.564], [6.768, 3.6, 22.467], [5.353, 1.855, 21.983], [9.926, 1.869, 19.972], [5.9, 6.214, 19.352], [2.958, 7.099, 23.989], [7.839, 10.332, 18.498], [2.632, 5.35, 22.177], [0.431, 9.572, 13.6], [5.314, 0.053, 13.962], [3.235, 5.179, 15.752], [0.39, 4.418, 17.95], [10.4, 5.729, 13.103], [3.123, 1.26, 17.517], [6.574, 3.95, 12.765], [4.22, 3.1, 19.524], [8.383, 7.055, 20.374], [2.041, 5.08, 12.689], [1.298, 9.427, 17.759], [6.228, 9.066, 18.326], [6.816, 3.973, 14.664], [7.806, 0.107, 11.26], [3.17, 8.326, 14.411], [10.162, 3.625, 13.753], [1.391, 0.61, 16.722], [4.98, 9.032, 15.421], [9.48, 1.188, 14.551], [4.66, 4.316, 12.616], [9.168, 3.495, 16.223], [1.538, 0.161, 12.408], [3.138, 7.48, 16.236]]}, "structure_after_r2SCAN": {"cell_angstrom": [10.5, 10.5, 29.0], "elements": "O O Si Si O O O O O Si O O O Si Si Si O O Si O Si O O Si O Si O Si O O O O O O O Si Si O Si O Si Si Si O O O Si Si O Si O O O O Si O O Si O O O O O O Si O O O O O Si O Hf O O O O Hf Hf Hf O O O O O Hf O Hf O Hf O O O O Hf Hf O O Hf O O O Hf Hf Hf O O O O Hf O O Hf O O Hf Hf O O O O O O O O Hf O Hf O O O O Hf O O O Hf Hf O Hf O O Hf O Sn Sn Sn Nd Nd O Sn O O O O O O O Sn O Sn O O O O O O", "tags": "01011100010100111110101100111011011000000010000101000001101110110101001122121222111121212111222212121112122211222112112212211112111212212221121211111111111111111111111", "positions_angstrom": [[4.548, 9.423, 6.05], [9.859, 3.576, 9.092], [1.286, 8.733, 8.659], [0.631, 2.644, 9.443], [7.533, 2.708, 11.328], [3.109, 1.39, 10.454], [8.358, 1.677, 8.22], [8.595, 7.397, 7.513], [8.01, 4.345, 7.325], [4.678, 5.526, 9.845], [7.079, 8.586, 5.56], [0.499, 1.612, 10.668], [4.397, 6.359, 8.436], [4.321, 5.8, 6.94], [4.759, 1.806, 16.509], [6.853, 1.236, 11.118], [9.05, 8.867, 9.642], [7.908, 5.434, 12.198], [10.185, 2.571, 14.854], [0.946, 1.65, 8.202], [9.376, 7.456, 8.92], [2.76, 8.645, 7.971], [6.207, 1.203, 9.615], [8.683, -0.155, 14.99], [8.089, 6.135, 5.334], [7.242, 4.876, 5.98], [7.375, 7.926, 11.381], [3.392, 2.707, 9.516], [7.473, 9.996, 14.023], [6.336, 0.711, 5.078], [2.058, 9.848, 14.9], [3.796, 6.034, 11.12], [6.229, 2.314, 7.117], [5.778, 1.125, 12.309], [4.068, 6.106, 13.894], [0.662, 1.818, 6.591], [0.393, 9.435, 5.984], [3.767, 2.085, 8.052], [6.037, 2.273, 5.52], [2.039, 2.406, 6.015], [8.977, 3.139, 7.789], [6.831, 1.205, 8.118], [1.739, 0.539, 10.844], [0.237, 0.528, 5.685], [6.647, 10.227, 7.497], [4.456, 2.57, 5.379], [3.451, 2.866, 6.634], [8.532, 9.08, 11.171], [1.895, 8.942, 5.542], [3.646, 5.181, 12.528], [9.952, 2.892, 6.506], [6.951, 3.549, 5.008], [3.434, 4.455, 6.916], [9.718, 8.455, 5.391], [8.378, 7.651, 5.926], [4.492, 3.897, 9.738], [1.976, 3.547, 9.574], [3.227, 8.516, 6.397], [8.322, 0.137, 16.496], [7.588, 7.133, 16.249], [9.734, 8.746, 12.197], [3.613, 6.975, 6.07], [0.923, 6.525, 16.87], [6.238, 5.777, 10.204], [6.135, 9.835, 5.999], [8.833, 6.293, 9.924], [0.512, 7.299, 8.835], [9.787, 9.07, 15.005], [0.296, 9.447, 7.597], [5.799, 5.492, 6.374], [7.541, 6.374, 10.924], [1.495, 9.675, 9.961], [1.86, -0.022, 22.277], [5.694, 8.732, 21.798], [9.662, 10.209, 19.878], [0.491, -0.018, 23.75], [1.463, 7.267, 19.753], [9.696, 1.728, 23.378], [1.859, 6.978, 22.276], [9.696, 8.726, 23.38], [7.056, 4.114, 17.786], [5.558, 5.742, 16.529], [9.457, 8.533, 18.006], [1.165, 2.215, 15.508], [5.74, 6.981, 23.756], [9.648, 7.342, 16.354], [8.551, -0.022, 23.806], [5.226, 4.712, 18.422], [2.971, 1.728, 21.994], [8.188, 5.113, 19.425], [9.713, 3.718, 19.491], [5.929, 1.453, 17.557], [0.492, 6.981, 23.751], [8.551, 3.478, 23.804], [4.444, 8.726, 23.381], [7.108, 6.978, 22.282], [3.136, 5.231, 17.73], [0.444, 5.234, 21.793], [10.19, 8.234, 19.905], [8.219, 1.728, 21.994], [4.52, 3.437, 16.396], [6.909, -0.115, 20.164], [7.891, 4.866, 16.069], [1.859, 3.478, 22.277], [5.271, 9.114, 19.76], [8.551, 6.977, 23.807], [5.74, -0.02, 23.755], [8.22, 5.229, 21.993], [0.911, 1.65, 18.111], [2.858, 1.642, 19.37], [8.222, 8.727, 21.994], [5.74, 3.48, 23.756], [4.443, 5.227, 23.382], [4.275, 9.146, 12.867], [7.022, 3.561, 20.237], [4.444, 1.727, 23.383], [5.759, 7.769, 16.801], [9.173, 5.631, 17.674], [0.445, 8.732, 21.794], [5.693, 5.233, 21.799], [4.277, 7.93, 18.459], [0.491, 3.479, 23.749], [3.299, 3.479, 23.804], [8.326, 1.596, 18.938], [1.542, 7.597, 13.536], [6.264, 1.834, 19.538], [1.722, 3.134, 20.047], [7.109, -0.023, 22.283], [4.458, 0.339, 19.712], [4.867, 1.22, 15.034], [9.437, 5.918, 14.931], [3.299, -0.022, 23.805], [2.332, 7.517, 17.929], [0.444, 1.733, 21.792], [2.973, 8.728, 21.99], [1.728, 0.269, 20.223], [9.696, 5.228, 23.379], [7.108, 3.478, 22.282], [5.693, 1.733, 21.798], [10.264, 1.718, 19.822], [6.271, 6.133, 19.284], [3.298, 6.978, 23.804], [8.211, 10.171, 18.396], [2.971, 5.228, 21.992], [0.645, 9.385, 13.444], [5.539, -0.159, 13.81], [3.814, 5.231, 15.76], [0.618, 4.222, 17.77], [10.508, 5.549, 12.971], [3.362, 1.258, 17.261], [6.751, 3.839, 12.689], [4.535, 3.014, 19.311], [8.794, 6.923, 20.21], [2.155, 4.742, 12.826], [1.688, 9.317, 17.544], [6.549, 8.986, 18.184], [7.014, 3.93, 14.577], [7.964, 0.068, 11.243], [3.348, 8.199, 14.303], [10.16, 3.468, 13.545], [1.655, 0.519, 16.501], [5.162, 8.92, 15.324], [9.615, 1.06, 14.418], [4.814, 4.052, 12.535], [9.436, 3.378, 16.089], [1.699, 0.121, 12.382], [3.407, 7.242, 16.067]]}, "notes_on_the_results": {"known_limit": "Where our DFT code holds a lanthanide's 4f shell in the core, it uses pslibrary's PAW files with an added f projector. That projector was set by agreement with VASP, so a repeat in VASP isn't wholly independent. "}, "run_times": ["melt and quench of 2 cells with the learned potential PET-MAD, 64 runs (167 atoms): 2,183 to 5,127 s each on 4 vCPUs (AMD EPYC, Intel Xeon).", "r²SCAN relaxation in our DFT code, 128 runs (167 atoms): 126 to 1,354 s each on 16 vCPUs (AMD EPYC, Intel Xeon).", "HSE06 single point in our DFT code, 3 runs (167 atoms): 932 to 1,155 s each on 16 vCPUs (Intel Xeon)."]}